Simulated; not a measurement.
{"property": "binding energies and charge levels of a defect pair", "host": "monoclinic HfO₂", "formula": "HfO2", "space_group": "P2_1/c", "defect": "W on a site of Hf next to a vacancy of Hf", "symbol": "W_Hf–v_Hf", "method": "The defects' values and the gaps are calculated by DFT, and not measured. The main ones are the hybrid HSE06's, with PBE0's and r²SCAN's beside them where those were obtained. The program is the DFT code (and for some runs version 0.2.0), a plane-wave PAW code, at 420 eV, with one mean-value k-point in each supercell. In every functional the cell is held at r²SCAN's lattice, and the host's sites and the distances between them are r²SCAN's. At each charge r²SCAN relaxed many starts in the small cell (sites, bonds made or broken, spins and random moves), and the best of those in the main cell. HSE06 then relaxed the best few at the charges that might be stable, with further starts where a carrier might settle on one atom. PBE0, whose gap is wider, relaxed HSE06's lowest states again. Charged cells have Kumagai and Oba's correction (Phys. Rev. B 89, 195205), by our own code, with the static permittivity. Band edges are the perfect crystal's in the same functional, a hybrid's from a coarse mesh plus r²SCAN's change to a fine one, and they aren't shifted to the measured gap. As a check of the size, r²SCAN's lowest structures were relaxed again in the large cell. There is no spin–orbit coupling, dispersion term or vibrational energy. Each run's spin is collinear and fixed. Open shells with no net spin were tried only on dangling bonds in a covalent crystal, or where some moments had turned over by themselves. Holes on separate anions were mostly tried only with parallel spins, so their net spin is undecided.", "known_error": "Against 60 measured levels of pairs, most of them in Si and none a deep one in an oxide, this method's HSE06 missed by 0.09 eV on average and by at most 0.42, so close levels or spins may be in the wrong order, and 14 of the 60 came out metastable or at or beyond a band's edge. Against 18 measured binding energies HSE06 missed by 0.21 eV on average and by at most 0.74, nearly always binding too strongly. Other functionals' values weren't checked against measurements. Levels in wide-gap oxides and nitrides are probably less sure, since they move with the share of exact exchange. The large cell moved about 95% of r²SCAN's levels and bindings by 0.09 eV or less, though it tends to move a layered host's further. Searching 61 defects again, with three times the random moves, found a lower state in HSE06 for 5 of them, by 0.2 to 0.5 eV, and at 7 of 183 stable charges.", "definitions": "The two parts are nearest neighbours of their kinds of site, and an interstitial lies beside its partner or on an atom beside it. A binding energy is the separate parts' energy less the pair's, so it's positive where they attract. At a fixed charge the parts share it in the cheapest way that their counted states allow, which may leave a hole (h⁺) or an electron (e⁻) to the crystal. At a given Fermi level each has its own stable charge, and electrons come and go at that level. A neutral defect is the lowest of its neutral state and its charged ones with their carriers given to the crystal, at the band's edge or self-trapped. Each charge has the lowest sites, shape and spin that were found for it, so a level may join states on unlike sites. Levels are thermodynamic. Stable charges, structures and unlabelled values are HSE06's. A level at or just beyond an edge is of a localised state, and may lie inside the real gap, above all where HSE06's is too narrow. Another functional's values are for the same charges, from its own valence band, and may lie outside its own gap. They're left out where no such state was obtained in it, or its lowest isn't counted. A state isn't counted if a carrier has over 30% of its weight spread on the far half of the atoms, so shallow, hydrogen-like levels are missing, and such a donor or acceptor shows as charged across the gap. Nor is one in which the host breaks down at an extreme charge, by joining its anions with more holes than the parts bring or by further atoms leaving their sites, though most that have a milder charge's shape do count, as do most pairs with v_O at +2. Such states weren't searched in full. A state's energy is its cell's less the perfect cell's, with its electrons exchanged at the valence band's top and no reservoir for its atoms. Its nearest atoms are in Å from its middle. An atom's moment is the spin in its share of the cell, which can be a neighbour's dangling bond's. A small v is a vacancy.", "notes_with_values_in_HSE06_unless_they_name_another_method": ["Some of these results are doubtful; see the notes after them."], "band_gap_eV": {"HSE06": 5.69, "PBE0": 6.45, "r2SCAN": 4.59}, "binding_energies": {"at_fixed_charge": [{"reaction": "W_Hf(+2) + v_Hf(0) → W_Hf–v_Hf(+2)", "binding_eV": {"HSE06": -0.16, "r2SCAN": -0.05}}, {"reaction": "W_Hf(+2) + v_Hf(-1) → W_Hf–v_Hf(+1)", "binding_eV": {"HSE06": 0.93, "PBE0": 0.93, "r2SCAN": 0.91, "r2SCAN_in_the_large_cell": 0.94}}, {"reaction": "W_Hf(+2) + v_Hf(-4) → W_Hf–v_Hf(-2)", "binding_eV": {"HSE06": 2.52, "PBE0": 2.53, "r2SCAN": 2.43, "r2SCAN_in_the_large_cell": 2.43}}, {"reaction": "W_Hf(+1) + v_Hf(-4) → W_Hf–v_Hf(-3)", "binding_eV": {"HSE06": 1.37, "PBE0": 1.37, "r2SCAN": 1.34, "r2SCAN_in_the_large_cell": 1.37}}, {"reaction": "W_Hf(0) + v_Hf(-4) → W_Hf–v_Hf(-4)", "binding_eV": {"HSE06": 0.19, "PBE0": 0.19, "r2SCAN": 0.26, "r2SCAN_in_the_large_cell": 0.21}}], "by_fermi_level_in_HSE06": [{"fermi_level": "the host's own trapped hole's", "reaction": "W_Hf(+2) + v_Hf(+1) + e⁻ → W_Hf–v_Hf(+2)", "doubt": "Undecided, since in HSE06 it would move by -0.8 eV with the rearranged states that aren't counted.", "binding_eV": {"HSE06": -0.81}}, {"fermi_level": "mid-gap", "reaction": "W_Hf(+1) + v_Hf(-4) → W_Hf–v_Hf(-2) + e⁻", "binding_eV": {"HSE06": 2.46}}, {"fermi_level": "the conduction band's bottom", "reaction": "W_Hf(-3) + v_Hf(-4) → W_Hf–v_Hf(-4) + 3 e⁻", "binding_eV": {"HSE06": -0.89}}], "between_neutral_defects_in_HSE06": {"binding_eV": {"HSE06": 3.39}, "with_their_carriers_in_the_crystal": []}, "further_apart_in_r2SCAN": {"charge": -2, "about": "Some pairings beyond nearest neighbours, on the nearest pair's kinds of site, each relaxed once at its spin, with no search. A negative energy means that it's bound more strongly.", "pairings": [{"sites_apart_Å": 4.54, "energy_above_the_nearest_pair_eV": {"r2SCAN": 1.13}}]}}, "stable_charges_in_HSE06": [2, 1, -2, -3, -4], "charge_transition_levels": [{"transition": "(+2/+1)", "above_valence_band_eV": {"HSE06": 0.89, "r2SCAN": 0.17}, "below_conduction_band_in_HSE06_eV": 4.8}, {"transition": "(+1/-2)", "above_valence_band_eV": {"HSE06": 1.55, "PBE0": 1.93, "r2SCAN": 0.74, "r2SCAN_in_the_large_cell": 0.74}, "below_conduction_band_in_HSE06_eV": 4.14}, {"transition": "(-2/-3)", "above_valence_band_eV": {"HSE06": 3.94, "PBE0": 4.32, "r2SCAN": 3.31, "r2SCAN_in_the_large_cell": 3.29}, "below_conduction_band_in_HSE06_eV": 1.75}, {"transition": "(-3/-4)", "above_valence_band_eV": {"HSE06": 4.64, "PBE0": 5.03, "r2SCAN": 3.89, "r2SCAN_in_the_large_cell": 3.96}, "below_conduction_band_in_HSE06_eV": 1.05}], "levels_of_metastable_charges_between": [{"transition": "(+1/0)", "above_valence_band_eV": {"HSE06": 1.81, "r2SCAN": 1.02}, "below_conduction_band_in_HSE06_eV": 3.88}, {"transition": "(0/-1)", "above_valence_band_eV": {"HSE06": 1.38, "r2SCAN": 0.47}, "below_conduction_band_in_HSE06_eV": 4.31}, {"transition": "(-1/-2)", "above_valence_band_eV": {"HSE06": 1.46, "r2SCAN": 0.73}, "below_conduction_band_in_HSE06_eV": 4.22}], "parts_alone": {"W_Hf": {"stable_charges_in_HSE06": [2, 1, 0, -1, -3], "charge_transition_levels": [{"transition": "(+2/+1)", "above_valence_band_eV": {"HSE06": 2.79, "PBE0": 3.16, "r2SCAN": 2.22, "r2SCAN_in_the_large_cell": 2.22}, "below_conduction_band_in_HSE06_eV": 2.9}, {"transition": "(+1/0)", "above_valence_band_eV": {"HSE06": 3.46, "PBE0": 3.85, "r2SCAN": 2.8, "r2SCAN_in_the_large_cell": 2.8}, "below_conduction_band_in_HSE06_eV": 2.22}, {"transition": "(0/-1)", "above_valence_band_eV": {"HSE06": 4.91, "PBE0": 5.31, "r2SCAN": 4.21, "r2SCAN_in_the_large_cell": 4.21}, "below_conduction_band_in_HSE06_eV": 0.78}, {"transition": "(-1/-3)", "above_valence_band_eV": {"HSE06": 5.53, "PBE0": 5.93, "r2SCAN": 4.78, "r2SCAN_in_the_large_cell": 4.81}, "below_conduction_band_in_HSE06_eV": 0.15}], "levels_of_metastable_charges_between": [{"transition": "(-2/-3)", "above_valence_band_eV": {"HSE06": 5.29, "PBE0": 5.68, "r2SCAN": 4.73, "r2SCAN_in_the_large_cell": 4.78}, "below_conduction_band_in_HSE06_eV": 0.4}]}, "v_Hf": {"stable_charges_in_HSE06": [1, 0, -1, -4], "charge_transition_levels": [{"transition": "(+1/0)", "above_valence_band_eV": {"HSE06": 0.75, "r2SCAN": -0.04}, "below_conduction_band_in_HSE06_eV": 4.94}, {"transition": "(0/-1)", "above_valence_band_eV": {"HSE06": 1.98, "PBE0": 2.36, "r2SCAN": 1.12, "r2SCAN_in_the_large_cell": 1.09}, "below_conduction_band_in_HSE06_eV": 3.71}, {"transition": "(-1/-4)", "above_valence_band_eV": {"HSE06": 2.08, "PBE0": 2.47, "r2SCAN": 1.25, "r2SCAN_in_the_large_cell": 1.24}, "below_conduction_band_in_HSE06_eV": 3.61}], "levels_of_metastable_charges_between": [{"transition": "(-1/-2)", "above_valence_band_eV": {"HSE06": 2.11, "PBE0": 2.49, "r2SCAN": 1.3, "r2SCAN_in_the_large_cell": 1.32}, "below_conduction_band_in_HSE06_eV": 3.58}, {"transition": "(-2/-3)", "above_valence_band_eV": {"HSE06": 2.25, "PBE0": 2.63, "r2SCAN": 1.29, "r2SCAN_in_the_large_cell": 1.26}, "below_conduction_band_in_HSE06_eV": 3.44}, {"transition": "(-3/-4)", "above_valence_band_eV": {"HSE06": 1.89, "PBE0": 2.28, "r2SCAN": 1.15, "r2SCAN_in_the_large_cell": 1.14}, "below_conduction_band_in_HSE06_eV": 3.8}]}}, "states": [{"method": "HSE06", "charge": 2, "stable_for_fermi_levels_eV": [0.0, 0.89], "net_spin_μB": 2, "structure": "One O lies between the sites, with 1 O at 1.30 Å and 2 Hf at 2.38 to 2.88 Å. One W lies on a 7-fold site of Hf, with 7 O at 1.86 to 2.27 Å. A 7-fold site of Hf is empty, 1.89 Å from the O and 3.35 Å from the W. A 3-fold site of O is empty, 1.04 Å from the O and 5.25 Å from the W. The two empty sites are 2.04 Å apart. Those two atoms are 5.22 Å apart. Its largest moments, in μB, are 0.80 on O, 0.54 on O and 0.40 on O.", "energy_eV": {"HSE06": 21072.719}, "of_which_Kumagai_Oba_correction_eV": -0.49, "nearest_atoms": ["O 1.01 1.42 0.51", "W -2.19 -2.65 -0.19", "O 0.97 0.86 1.69", "O -0.81 -1.80 -1.12", "O -3.38 -1.34 0.42", "O -3.77 -3.78 -0.49", "O -1.29 -1.83 1.40", "O -1.62 -4.14 1.03", "O -2.97 -2.04 -2.00", "Hf 3.02 2.49 -0.17", "O -1.18 -4.28 -1.42", "Hf 0.34 2.06 -2.52", "O 2.07 -1.16 0.46", "O -1.09 1.00 -1.52", "O 2.09 3.00 -1.97", "O -1.70 1.09 1.38", "O 1.74 3.95 0.49", "O 3.61 1.00 1.19", "O 1.59 0.53 -3.08", "Hf -0.56 2.09 2.83", "O -0.62 3.57 -1.22", "O 3.97 0.91 -1.42"], "next_state_found": {"method": "HSE06", "higher_by_eV": {"HSE06": 1.54}, "net_spin_μB": 2, "structure": "One W lies on a 7-fold site of Hf, with 7 O at 1.77 to 2.22 Å. A 7-fold site of Hf is empty, 3.35 Å from the W. Of the host's other atoms, these have drawn together: O–O from 2.57 to 1.50 Å. Its largest moments, in μB, are 0.81 on O, 0.72 on O and 0.24 on O."}}, {"method": "HSE06", "charge": 1, "stable_for_fermi_levels_eV": [0.89, 1.55], "net_spin_μB": 1, "structure": "One O lies between the sites, with 1 O at 1.30 Å and 1 Hf at 2.35 Å. One W lies on a 7-fold site of Hf, with 7 O at 1.85 to 2.26 Å. A 7-fold site of Hf is empty, 1.91 Å from the O and 3.35 Å from the W. A 3-fold site of O is empty, 1.00 Å from the O and 5.25 Å from the W. The two empty sites are 2.04 Å apart. Those two atoms are 5.25 Å apart. Its largest moments, in μB, are 0.52 on O and 0.42 on O.", "energy_eV": {"HSE06": 21073.608}, "of_which_Kumagai_Oba_correction_eV": -0.332, "nearest_atoms": ["O 1.02 1.44 0.48", "W -2.19 -2.66 -0.19", "O 0.99 0.91 1.67", "O -0.83 -1.82 -1.11", "O -3.38 -1.34 0.43", "O -3.78 -3.78 -0.49", "O -1.31 -1.85 1.42", "O -1.62 -4.16 1.03", "O -2.99 -2.05 -1.99", "Hf 3.02 2.48 -0.17", "O 1.84 -1.31 0.57", "O -1.20 -4.28 -1.42", "Hf 0.33 2.05 -2.52", "O -1.10 0.99 -1.53", "O 2.09 2.99 -1.97", "O -1.69 1.07 1.38", "O 1.75 3.96 0.49", "O 3.62 0.97 1.16", "O 1.59 0.54 -3.08", "Hf -0.56 2.08 2.83", "O -0.62 3.56 -1.21", "O 3.97 0.91 -1.43"], "next_state_found": {"method": "HSE06", "higher_by_eV": {"HSE06": 0.19}, "net_spin_μB": 1, "structure": "One O lies between the sites, with 1 O at 1.30 Å and 2 Hf at 2.38 to 2.86 Å. One W lies on a 7-fold site of Hf, with 7 O at 1.89 to 2.18 Å. A 7-fold site of Hf is empty, 1.88 Å from the O and 3.45 Å from the W. A 3-fold site of O is empty, 1.02 Å from the O and 5.16 Å from the W. The two empty sites are 2.04 Å apart. Those two atoms are 4.55 Å apart. Its largest moments, in μB, are 0.52 on O and 0.41 on O."}}, {"method": "HSE06", "charge": 0, "stable_for_fermi_levels_eV": null, "net_spin_μB": 0, "structure": "One O lies between the sites, with 1 O at 1.43 Å and 2 Hf at 2.21 to 2.43 Å. One W lies on a 7-fold site of Hf, with 7 O at 1.85 to 2.25 Å. A 7-fold site of Hf is empty, 2.15 Å from the O and 3.35 Å from the W. A 3-fold site of O is empty, 1.33 Å from the O and 5.25 Å from the W. The two empty sites are 2.04 Å apart. Those two atoms are 5.45 Å apart.", "energy_eV": {"HSE06": 21075.417}, "of_which_Kumagai_Oba_correction_eV": 0}, {"method": "HSE06", "charge": -1, "stable_for_fermi_levels_eV": null, "net_spin_μB": 1, "structure": "One W lies on a 7-fold site of Hf, with 7 O at 1.75 to 2.30 Å. A 7-fold site of Hf is empty, 3.14 Å from the W. Its largest moments, in μB, are 0.89 on O.", "energy_eV": {"HSE06": 21076.792}, "of_which_Kumagai_Oba_correction_eV": 0.49}, {"method": "HSE06", "charge": -2, "stable_for_fermi_levels_eV": [1.55, 3.94], "net_spin_μB": 0, "structure": "One W lies on a 7-fold site of Hf, with 7 O at 1.75 to 2.29 Å. A 7-fold site of Hf is empty, 3.13 Å from the W.", "energy_eV": {"HSE06": 21078.255}, "of_which_Kumagai_Oba_correction_eV": 1.154, "nearest_atoms": ["W -1.15 0.23 -1.04", "O 0.21 -0.86 -1.10", "O -0.72 0.79 0.61", "O -0.17 1.65 -1.78", "O 0.00 -1.88 1.74", "O -1.97 -1.19 -2.48", "O -2.91 1.29 -0.21", "O -2.35 -1.29 0.04", "O -2.37 1.21 -2.70", "O 1.89 1.35 2.60", "O 2.81 -1.46 -0.11", "O 2.36 1.45 -0.22", "O 2.45 -1.40 2.82"], "next_state_found": {"method": "HSE06", "higher_by_eV": {"HSE06": 0.2}, "net_spin_μB": 0, "structure": "One W lies on a 7-fold site of Hf, with 7 O at 1.75 to 2.22 Å. A 7-fold site of Hf is empty, 3.36 Å from the W."}}, {"method": "HSE06", "charge": -3, "stable_for_fermi_levels_eV": [3.94, 4.64], "net_spin_μB": 1, "structure": "One W lies on a 7-fold site of Hf, with 7 O at 1.81 to 2.30 Å. A 7-fold site of Hf is empty, 3.16 Å from the W. Its largest moments, in μB, are 0.71 on W.", "energy_eV": {"HSE06": 21082.197}, "of_which_Kumagai_Oba_correction_eV": 2.004, "nearest_atoms": ["W 1.17 -0.23 1.04", "O 0.76 -0.78 -0.63", "O -0.34 0.82 1.20", "O 0.12 -1.69 1.83", "O -0.02 1.89 -1.74", "O 2.35 1.32 -0.04", "O 1.94 1.25 2.52", "O 2.37 -1.20 2.69", "O 2.97 -1.35 0.15", "O -1.91 -1.34 -2.60", "O -2.87 1.46 0.10", "O -2.39 -1.46 0.22", "O -2.46 1.40 -2.83"], "next_state_found": {"method": "HSE06", "higher_by_eV": {"HSE06": 0.07}, "net_spin_μB": 1, "structure": "One W lies on a 7-fold site of Hf, with 7 O at 1.76 to 2.33 Å. A 7-fold site of Hf is empty, 3.85 Å from the W. Its largest moments, in μB, are 0.75 on W."}}, {"method": "HSE06", "charge": -4, "stable_for_fermi_levels_eV": [4.64, 5.69], "net_spin_μB": 2, "structure": "One W lies on a 7-fold site of Hf, with 7 O at 1.91 to 2.28 Å. A 7-fold site of Hf is empty, 3.32 Å from the W. Its largest moments, in μB, are 1.46 on W.", "energy_eV": {"HSE06": 21086.838}, "of_which_Kumagai_Oba_correction_eV": 2.959, "nearest_atoms": ["W 0.20 -1.06 -1.26", "O 0.93 -0.59 0.45", "O 1.39 0.42 -2.06", "O 1.96 -2.16 -1.18", "O -1.49 -0.09 -0.52", "O -0.83 -2.65 -0.17", "O 1.66 2.17 1.53", "O -0.40 -2.57 -2.76", "O -0.88 -0.07 -3.00", "O 0.52 0.39 3.38", "O -0.94 2.66 -0.30", "O -1.43 2.76 2.52", "O -1.99 -0.19 2.40"], "next_state_found": {"method": "HSE06", "higher_by_eV": {"HSE06": 0.05}, "net_spin_μB": 2, "structure": "One W lies on a 7-fold site of Hf, with 7 O at 1.88 to 2.26 Å. A 7-fold site of Hf is empty, 3.93 Å from the W. Its largest moments, in μB, are 1.45 on W and 0.10 on O."}}, {"method": "HSE06", "charge": -5, "stable_for_fermi_levels_eV": null, "net_spin_μB": 3, "structure": "One W lies on a 7-fold site of Hf, with 6 O at 1.99 to 2.33 Å. A 7-fold site of Hf is empty, 3.25 Å from the W. Its largest moments, in μB, are 2.18 on W, 0.14 on O, 0.10 on O and 0.10 on O.", "energy_eV": {"HSE06": 21092.64}, "of_which_Kumagai_Oba_correction_eV": 4.146}, {"method": "HSE06", "charge": -6, "stable_for_fermi_levels_eV": null, "net_spin_μB": 0, "structure": "One W lies 0.82 Å from a 7-fold site of Hf, with 5 O at 1.77 to 2.72 Å and 2 Hf at 2.77 Å. A 7-fold site of Hf is empty, 3.52 Å from the W.", "energy_eV": {"HSE06": 21098.824}, "of_which_Kumagai_Oba_correction_eV": 5.367}], "search": {"charges_tried": [-6, -5, -4, -3, -2, -1, 0, 1, 2], "r2SCAN_relaxations_in_the_small_cell": 576, "r2SCAN_relaxations_in_the_main_cell": 72, "HSE06_relaxations": 56}, "host_crystal": {"lattice": "relaxed in r²SCAN", "primitive_cell_Å": ["5.1140 0.0000 -0.0063", "0.0000 5.1815 0.0000", "-0.8642 0.0000 5.2243"], "atoms_Å": ["Hf 0.8923 0.2168 1.5230", "Hf 3.3574 4.9648 3.6950", "Hf 3.7896 2.8075 1.0828", "Hf 0.4602 2.3740 4.1351", "O -0.1845 3.8465 2.7241", "O 4.4343 1.3350 2.4938", "O 4.0022 1.2557 5.1060", "O 0.2476 3.9258 0.1120", "O 1.6318 0.8613 3.4243", "O 2.6180 4.3202 1.7937", "O 2.1859 3.4521 4.4058", "O 2.0639 1.7294 0.8121"], "static_permittivity_in_r2SCAN_xx_yy_zz": [19.8, 18.3, 15.0], "supercells": {"small": {"atoms": 96, "nearest_image_Å": 10.6}, "main": {"atoms": 144, "nearest_image_Å": 12.4, "matrix": [[-1, 2, -1], [1, 2, 1], [2, -1, -1]], "k_point": [0.23, -0.23, -0.208]}, "large": {"atoms": 288, "nearest_image_Å": 15.9}}}, "notes_on_the_results": {"notes_with_values_in_HSE06_unless_they_name_another_method": ["W_Hf–v_Hf(+2) is metastable: in r²SCAN the same atoms are 0.27 eV lower as another defect, which isn't counted and wasn't itself searched. There: One O lies 0.90 Å from a 7-fold site of Hf, with 2 O at 1.43 to 1.48 Å. One W lies on a 7-fold site of Hf, with 7 O at 1.79 to 2.21 Å. A 3-fold site of O is empty, 2.16 Å from the O and 3.71 Å from the W. Those two atoms are 4.19 Å apart.", "W_Hf–v_Hf(+2) has more of the host's atoms off their sites than at -2, so its further carriers may be held by the rearranged host as much as by the defect.", "W_Hf–v_Hf(+2) wasn't searched in full, and its shape wasn't carried to further charges.", "W_Hf–v_Hf(+1) has more of the host's atoms off their sites than at -2, so its further carriers may be held by the rearranged host as much as by the defect.", "W_Hf–v_Hf(0) has more of the host's atoms off their sites than at -2, so its further carriers may be held by the rearranged host as much as by the defect.", "W_Hf–v_Hf(-4) has a charge correction of 3.0 eV, so its energy is less sure.", "In r²SCAN, at some Fermi levels, the atoms of W_Hf–v_Hf are lower as another defect of charge +2, which isn't counted. There: One O lies 0.90 Å from a 7-fold site of Hf, with 2 O at 1.43 to 1.48 Å. One W lies on a 7-fold site of Hf, with 7 O at 1.79 to 2.21 Å. A 3-fold site of O is empty, 2.16 Å from the O and 3.71 Å from the W. Those two atoms are 4.19 Å apart.", "W_Hf(-3) has more electrons than such parts usually hold, near the conduction band, so some may be the host's own.", "W_Hf(-4) has a state in which atoms of the host have left their sites, which isn't counted, whether the host or a guest holds the further electrons. It would lie under the more positive charges for a Fermi level above 5.49 eV.", "v_Hf(+1) is metastable: in r²SCAN the same atoms are 0.15 eV lower as another defect, which isn't counted and wasn't itself searched. There: One O lies 0.82 Å from a 7-fold site of Hf, with 2 O at 1.31 to 1.41 Å. A 3-fold site of O is empty, 1.85 Å from the O. Its largest moments, in μB, are 0.39 on O and 0.38 on O.", "v_Hf(+1) has more of the host's atoms off their sites than at -4, so its further carriers may be held by the rearranged host as much as by the defect.", "v_Hf(+1) wasn't searched in full, and its shape wasn't carried to further charges or to pairs, so a pair's binding against it may be too weak.", "v_Hf(0) has more of the host's atoms off their sites than at -4, so its further carriers may be held by the rearranged host as much as by the defect.", "v_Hf(-1) has more of the host's atoms off their sites than at -4, so its further carriers may be held by the rearranged host as much as by the defect.", "v_Hf(-4) has a charge correction of 2.8 eV, so its energy is less sure.", "v_Hf(+2) has a state in which atoms of the host have joined or left their sites to take the further holes, which isn't counted. It would lie under the less positive charges for a Fermi level below 0.83 eV.", "In HSE06 the host traps a hole by itself, 0.10 eV from the band's edge, so a further one that a defect holds no more than 0.05 eV deeper isn't counted."]}, "run_times": ["search of many r²SCAN relaxations, four at a time, in the small cell, 14 runs (95 to 96 atoms): 2,338 to 6,143 s each on 16 vCPUs (AMD EPYC).", "r²SCAN relaxation, in the main cell, 74 runs: 79 to 565 s each on 8 vCPUs (AMD EPYC, Intel Xeon).", "HSE06 band edges, in the primitive cell (12 atoms): 17 s on 32 vCPUs (AMD EPYC).", "r²SCAN band edges, in the primitive cell, 2 runs (12 atoms): 8 to 42 s each on 32 vCPUs (AMD EPYC).", "HSE06 relaxation, in the main cell, 57 runs: 7 to 39 s each on one H100.", "r²SCAN relaxation, in the large cell: 94 s on 32 vCPUs (AMD EPYC).", "r²SCAN relaxation, in the large cell, 5 runs: 8 to 16 s each on one H100.", "PBE0 relaxation, in the main cell, 6 runs: 7 to 19 s each on one H100.", "PBE0 band edges, in the primitive cell (12 atoms): 15 s on 32 vCPUs (AMD EPYC)."]}